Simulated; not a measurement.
{"formula": "Cu2Au4Ga", "space_group": "I4/mmm", "property": "Bader charges", "method": {"name": "r²SCAN, with Bader's analysis of the density", "program": "our DFT code", "known_error": "In our tests on over 100 crystals, our DFT code's and VASP's mean charges of an element differed by 0.01 e in the median, and by about 0.3 e at most, in perchlorates, where our DFT code's match a calculation with all the electrons."}, "notes": ["A Bader charge is not an oxidation state: in a salt it's usually smaller, and in an alloy it also counts how the atoms share the space.", "Our own script averages the atoms' charges, and gives any maximum of the density on a bond between two like atoms of a non-metal or metalloid to those atoms.", "Electrons between the atoms, as in an electride, count as an atom's unless the density has a maximum there.", "The values leave out spin–orbit coupling."], "values": {"mean_charges_e": {"Cu": 0.37, "Au": -0.37, "Ga": 0.75}, "mean_basin_volumes_Å3": {"Cu": 11.3, "Au": 20.4, "Ga": 11.3}}, "structure": {"cell": {"a": 5.834, "c": 6.781}, "sites": [["Cu", "4c", 0, 0.5, 0], ["Au", "8f", 0.25, 0.25, 0.25], ["Ga", "2a", 0, 0, 0]], "relaxed_in": "r²SCAN", "starting_structure": "a calculated one from the Alexandria database"}, "ground_state": {"method": "r²SCAN", "program": "our DFT code", "energy_above_hull_meV_per_atom": 40, "magnetic_order": "none"}, "run_times": {"this_property": ["Our DFT code, r²SCAN single point with Bader charges (7 atoms, 9×9×9 k-mesh): 17 s on 4 vCPUs (AMD EPYC)."]}}